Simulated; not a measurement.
{"formula": "SnO2", "crystal": "SnO2", "space_group": "P4_2/mnm", "property": "how much a point defect lowers the lattice thermal conductivity", "of": {"defect": "Er on Sn's site", "site": "2a (0, 0, 0)", "charge": -1, "unpaired_electrons": 0, "guest's_distance_from_that_site_in_r²SCAN_Å": 0.0, "masses_amu": {"Er": 167.3, "Sn": 118.7}, "1e20_per_cm3_as_percent_of_the_atoms": 0.12}, "series": ["Defects on Sn's site in SnO2, at a charge of −1, as scatterers of heat", "Er on Sn's site in SnO2, at each charge, as a scatterer of heat", "Er on Sn's site in different crystals, at a charge of −1, as a scatterer of heat"], "method": {"programs": "VASP 6.6.1 for the forces, phono3py 4.13 for three-phonon scattering and the Boltzmann equation, FourPhonon 1.3 for four-phonon scattering, and our own scripts for the sum over the three lowest branches, isotope scattering (by Tamura's formula), relaxations, force constants and T-matrix", "steps": ["The defect's spin and starting structure were taken from a separate search of ours in VASP, among several structures. By that search's energies in r²SCAN, set against HSE06's band edges, this is its stable charge for Fermi levels from 0.86 to 2.85 eV above the valence-band top, in a gap of 2.85 eV.", "It was relaxed in r²SCAN in supercells of 72 and 192 sites, and from r²SCAN's structure in HSE06 and in PBEsol in 72, each at that method's own lattice constants, in a uniform background charge. Its distances and stretching constants are given for the large supercell in r²SCAN, and for the small one in the other two.", "In each of those, force constants were calculated for the guest and its first neighbours, and for any far-moved or spin-bearing atoms and their neighbours, by moves of ±0.02 Å, with symmetry used for equivalent atoms. In r²SCAN's small supercell that was done for the nearest 9 atoms, out to about the second neighbours, and every method takes the outer ones' part from there. HSE06 and PBEsol take the change from the small supercell to the large one from r²SCAN. Further out, to about 9 Å, the change in the force constants comes from the defect's strain and the pure crystal's third-order constants.", "Each phonon's rate of scattering is the T-matrix's, which holds to all orders for one defect in an endless crystal (after Mingo and others, 2010). It's averaged over the defect's orientations, multiplied by the concentration, and added to the phonon's other rates. A rate that is given for a frequency is a weighted mean over the phonons within about 12% of it, each scaled to it as the fourth power (or within about 20% and as the square, for the pure crystal's). So near a sharp resonance it can be far from the rate at that very frequency. Mass and bonds interfere, so their separate parts don't add up to the whole. A resonance here is a frequency at which one scattering channel's phase shift rises through an odd multiple of π/2, where that channel scatters as strongly as it can. It may be sharp or very broad, and is counted only if the shift goes on by at least 0.1π before it falls back. The shifts are found with the crystal's spectrum smoothed over about 0.2% of its highest frequency, so a resonance that needs a sharper feature of that spectrum, such as a flat band's edge, isn't counted. In 200 tests on coarser grids of frequencies and wavevectors, 96% gave the same result within 3%. In the others the lowest resonance moved by up to 60%, or was found on only one grid.", "The pure crystal was relaxed in each method, at 0 K and with no thermal expansion. HSE06's was relaxed in r²SCAN with the hybrid's change in the forces and stress added, as found in a supercell of 72 atoms.", "Its harmonic force constants come from moving each atom by ±0.02 Å, in r²SCAN in a supercell of 192 atoms. HSE06's and PBEsol's are those, plus the method's own difference from r²SCAN in 72 atoms. Each supercell has one k-point, away from Γ, and a cutoff of 420 eV. The dipoles' long-range part has VASP's Born charges in PBEsol, and the electronic permittivity in r²SCAN from our DFT code. It's multiplied by 1.06 in HSE06 and 0.89 in PBEsol, as fitted to their distant force constants.", "Its third- and fourth-order constants were fitted to the forces in small, randomly shaken supercells, in r²SCAN and in PBEsol. HSE06 has no fit of its own. It takes r²SCAN's, with the third order multiplied by 1.00, the ratio of the two methods' cubic forces in one shaken supercell.", "The conductivity is the lattice's alone, with three-phonon, four-phonon and natural isotope scattering, and is a mean over directions unless one is named. Relaxation times were summed over a mesh of 7,225 wavevectors, except in the three lowest branches, which our own script summed over 6,000 distinct ones that crowd towards Γ. There the three- and four-phonon rates are interpolated, with the three-phonon ones near Γ calculated on meshes two and four times as fine. For longer waves than were calculated, both are taken to fall as the square of the frequency. What the full solution of the Boltzmann equation adds to the relaxation times' result was taken from a mesh of 1,053 wavevectors, and the tunnelling between branches was added."], "known_error": "This method missed our pass mark against measurements at 300 K. For 11 impurities that give few free carriers, r²SCAN's added thermal resistivity is typically off by a factor of 1.6, either way, where the mark was 1.5. The worst three are off by 2.5 to 3, and the conductivity itself typically by 22%. Of 21 pairs of their samples that differ clearly, 15 are in the right order. A twelfth impurity gave no result. No oxide is in that check. It's much worse for dopants that give free carriers. For five in Si, 3C-SiC and GaN, the measured added resistivity is typically four times r²SCAN's, and can be far more, probably because the carriers' own scattering is left out. So these values aren't those of a crystal with that many free carriers. The change in the force constants is cut off beyond the nearest atoms, in every method alike. Against r²SCAN's own forces for a frozen sound wave, on ten dopants, that put the bonds' part of the scattering off by about 10% in the middle of the acoustic band, and by a typical factor of 1.5 (2.7 at worst) at the lowest frequencies tested, either way. Against published calculations of 12 defects, r²SCAN's added resistivity is within 40% for nine. For three shallow dopants it's about two to four times smaller than theirs, which we haven't explained."}, "results": {"r²SCAN": {"mean_conductivity_at_300_K_without_free_carriers_W_per_m_K": {"pure": 47.4, "1e17 per cm³": 47.4, "1e18 per cm³": 47.2, "1e19 per cm³": 45.4, "1e20 per cm³": 35.7, "1e21 per cm³": 18.3}, "defects_per_cm3_that_lower_it_by": {"a tenth": 2.7e+19, "half": 4.7e+20}, "with_1e20_defects_per_cm3": {"fall_at_300_K_percent": 25, "added_thermal_resistivity_at_300_K_m_K_per_kW": 6.9, "conductivity_at_300_K_with_part_of_the_scattering_W_per_m_K": {"the change of mass alone": 44.2, "the change of the bonds alone": 39.8}, "other_conductivities_W_per_m_K": {"across c, at 300 K": {"pure": 41.5, "with_defects": 31.7}, "along c, at 300 K": {"pure": 59.2, "with_defects": 43.6}, "at 200 K": {"pure": 80.8, "with_defects": 53.4}, "at 400 K": {"pure": 33.2, "with_defects": 26.8}, "at 600 K": {"pure": 20.8, "with_defects": 18.0}, "with boundaries that limit free paths to 20 nm, at 300 K": {"pure": 12.1, "with_defects": 10.4}, "with boundaries that limit free paths to 100 nm, at 300 K": {"pure": 23.9, "with_defects": 18.4}, "with boundaries that limit free paths to 1000 nm, at 300 K": {"pure": 37.8, "with_defects": 27.4}}, "below_which_half_of_the_heat_is_carried_by_relaxation_times_at_300_K": {"frequency_THz": {"pure": 3.1}, "free_path_nm": {"pure": 80}}, "mean_scattering_rates_of_phonons_at_300_K_per_ns": {"1.5 THz": {"by_the_defects": 1.6, "by_their_mass_alone": 0.17, "by_their_bonds_alone": 0.5, "in_the_pure_crystal": 15}, "2 THz": {"by_the_defects": 73, "by_their_mass_alone": 0.71, "by_their_bonds_alone": 7.4, "in_the_pure_crystal": 26}, "3 THz": {"by_the_defects": 49, "by_their_mass_alone": 10, "by_their_bonds_alone": 37, "in_the_pure_crystal": 52}, "4 THz": {"by_the_defects": 46, "by_their_mass_alone": 13, "by_their_bonds_alone": 33, "in_the_pure_crystal": 90}, "6 THz": {"by_the_defects": 56, "by_their_mass_alone": 10, "by_their_bonds_alone": 45, "in_the_pure_crystal": 170}, "8 THz": {"by_the_defects": 62, "by_their_mass_alone": 8.0, "by_their_bonds_alone": 53, "in_the_pure_crystal": 230}}}, "lowest_resonance": {"frequency_THz": 2.1}, "the_guest's_neighbours": [{"to": "2 O", "distance_Å": 2.17, "stretching_constant_eV_per_Å2": 6.3}, {"to": "4 O", "distance_Å": 2.2, "stretching_constant_eV_per_Å2": 5.5}], "Sn's_neighbours_in_the_pure_crystal": [{"to": "6 O", "distance_Å": 2.07, "stretching_constant_eV_per_Å2": 7.8}], "principal_stiffnesses_against_moving_that_atom_alone_eV_per_Å2": {"Er": [11.6, 18.9, 23.1], "Sn in the pure crystal": [20.3, 25.1, 33.6]}}, "HSE06": {"mean_conductivity_at_300_K_without_free_carriers_W_per_m_K": {"pure": 47.9, "1e17 per cm³": 47.9, "1e18 per cm³": 47.7, "1e19 per cm³": 46.0, "1e20 per cm³": 36.4, "1e21 per cm³": 18.9}, "defects_per_cm3_that_lower_it_by": {"a tenth": 2.8e+19, "half": 5e+20}, "with_1e20_defects_per_cm3": {"fall_at_300_K_percent": 24, "added_thermal_resistivity_at_300_K_m_K_per_kW": 6.6, "conductivity_at_300_K_with_part_of_the_scattering_W_per_m_K": {"the change of mass alone": 44.7, "the change of the bonds alone": 40.7}, "other_conductivities_W_per_m_K": {"across c, at 300 K": {"pure": 41.7, "with_defects": 32.2}, "along c, at 300 K": {"pure": 60.4, "with_defects": 44.9}, "at 200 K": {"pure": 82.1, "with_defects": 54.8}, "at 400 K": {"pure": 33.6, "with_defects": 27.3}, "at 600 K": {"pure": 21.0, "with_defects": 18.3}, "with boundaries that limit free paths to 20 nm, at 300 K": {"pure": 12.4, "with_defects": 10.7}, "with boundaries that limit free paths to 100 nm, at 300 K": {"pure": 24.1, "with_defects": 18.7}, "with boundaries that limit free paths to 1000 nm, at 300 K": {"pure": 38.1, "with_defects": 28.0}}, "below_which_half_of_the_heat_is_carried_by_relaxation_times_at_300_K": {"frequency_THz": {"pure": 3.1}, "free_path_nm": {"pure": 83}}, "mean_scattering_rates_of_phonons_at_300_K_per_ns": {"1.5 THz": {"by_the_defects": 1.2, "by_their_mass_alone": 0.16, "by_their_bonds_alone": 0.44, "in_the_pure_crystal": 14}, "2 THz": {"by_the_defects": 35, "by_their_mass_alone": 0.69, "by_their_bonds_alone": 3.7, "in_the_pure_crystal": 25}, "3 THz": {"by_the_defects": 50, "by_their_mass_alone": 9.1, "by_their_bonds_alone": 45, "in_the_pure_crystal": 51}, "4 THz": {"by_the_defects": 44, "by_their_mass_alone": 13, "by_their_bonds_alone": 31, "in_the_pure_crystal": 90}, "6 THz": {"by_the_defects": 55, "by_their_mass_alone": 11, "by_their_bonds_alone": 44, "in_the_pure_crystal": 170}, "8 THz": {"by_the_defects": 70, "by_their_mass_alone": 7.4, "by_their_bonds_alone": 62, "in_the_pure_crystal": 220}}}, "lowest_resonance": {"frequency_THz": 2.2}, "the_guest's_neighbours": [{"to": "2 O", "distance_Å": 2.16, "stretching_constant_eV_per_Å2": 6.1}, {"to": "4 O", "distance_Å": 2.19, "stretching_constant_eV_per_Å2": 5.7}], "Sn's_neighbours_in_the_pure_crystal": [{"to": "6 O", "distance_Å": 2.06, "stretching_constant_eV_per_Å2": 7.6}], "principal_stiffnesses_against_moving_that_atom_alone_eV_per_Å2": {"Er": [12.2, 19.1, 23.7], "Sn in the pure crystal": [20.4, 24.5, 33.9]}}, "PBEsol": {"mean_conductivity_at_300_K_without_free_carriers_W_per_m_K": {"pure": 38.6, "1e17 per cm³": 38.6, "1e18 per cm³": 38.5, "1e19 per cm³": 37.2, "1e20 per cm³": 30.0, "1e21 per cm³": 15.7}, "defects_per_cm3_that_lower_it_by": {"a tenth": 3.3e+19, "half": 5.5e+20}, "with_1e20_defects_per_cm3": {"fall_at_300_K_percent": 22, "added_thermal_resistivity_at_300_K_m_K_per_kW": 7.4, "conductivity_at_300_K_with_part_of_the_scattering_W_per_m_K": {"the change of mass alone": 36.3, "the change of the bonds alone": 33.0}, "other_conductivities_W_per_m_K": {"across c, at 300 K": {"pure": 33.7, "with_defects": 26.7}, "along c, at 300 K": {"pure": 48.3, "with_defects": 36.7}, "at 200 K": {"pure": 65.4, "with_defects": 45.0}, "at 400 K": {"pure": 27.1, "with_defects": 22.5}, "at 600 K": {"pure": 16.9, "with_defects": 14.9}, "with boundaries that limit free paths to 20 nm, at 300 K": {"pure": 10.9, "with_defects": 9.52}, "with boundaries that limit free paths to 100 nm, at 300 K": {"pure": 20.7, "with_defects": 16.4}, "with boundaries that limit free paths to 1000 nm, at 300 K": {"pure": 31.4, "with_defects": 23.7}}, "below_which_half_of_the_heat_is_carried_by_relaxation_times_at_300_K": {"frequency_THz": {"pure": 3.0}, "free_path_nm": {"pure": 68}}, "mean_scattering_rates_of_phonons_at_300_K_per_ns": {"1.5 THz": {"by_the_defects": 3.2, "by_their_mass_alone": 0.2, "by_their_bonds_alone": 0.74, "in_the_pure_crystal": 19}, "2 THz": {"by_the_defects": 86, "by_their_mass_alone": 0.97, "by_their_bonds_alone": 34, "in_the_pure_crystal": 33}, "3 THz": {"by_the_defects": 47, "by_their_mass_alone": 14, "by_their_bonds_alone": 34, "in_the_pure_crystal": 65}, "4 THz": {"by_the_defects": 39, "by_their_mass_alone": 8.9, "by_their_bonds_alone": 25, "in_the_pure_crystal": 110}, "6 THz": {"by_the_defects": 66, "by_their_mass_alone": 5.9, "by_their_bonds_alone": 58, "in_the_pure_crystal": 170}, "8 THz": {"by_the_defects": 44, "by_their_mass_alone": 11, "by_their_bonds_alone": 31, "in_the_pure_crystal": 310}}}, "lowest_resonance": {"frequency_THz": 1.9}, "the_guest's_neighbours": [{"to": "2 O", "distance_Å": 2.16, "stretching_constant_eV_per_Å2": 6.1}, {"to": "4 O", "distance_Å": 2.19, "stretching_constant_eV_per_Å2": 5.7}], "Sn's_neighbours_in_the_pure_crystal": [{"to": "6 O", "distance_Å": 2.07, "stretching_constant_eV_per_Å2": 7.3}], "principal_stiffnesses_against_moving_that_atom_alone_eV_per_Å2": {"Er": [11.4, 18.2, 22.3], "Sn in the pure crystal": [18.6, 22.7, 31.2]}}}, "agreement": "At 300 K, 1e20 of these defects per cm³ lower the mean conductivity by 25% in r²SCAN, 24% in HSE06 and 22% in PBEsol. So the methods agree closely on the added resistivity, whose largest value is 1.12 times the smallest. Beside that of the Sn that it replaces, the guest's mean stiffness is 32% lower in r²SCAN, 30% lower in HSE06 and 29% lower in PBEsol. In every method the change of the bonds alone scatters more than that of mass. The lowest resonance is at 2.1 THz in r²SCAN, 2.2 THz in HSE06 and 1.9 THz in PBEsol.", "structure": {"host": {"cell_in_Å": {"r²SCAN": {"a": 4.765, "c": 3.207}, "HSE06": {"a": 4.756, "c": 3.194}, "PBEsol": {"a": 4.772, "c": 3.216}}, "sites_in_r²SCAN": [["Sn", "2a", 0.0, 0.0, 0.0], ["O", "4f", 0.3058, 0.3058, 0.0]], "starting_structure": "a measured one from the Crystallography Open Database"}, "the_guest's_place_in_r²SCAN_as_fractions_of_the_cell": [0.0, 0.0, 0.0], "nearby_atoms_in_r²SCAN_in_Å_from_the_guest_with_x_along_a_and_y_in_the_plane_of_a_and_b": [["Er", 0.0, 0.0, 0.0], ["O", 1.53, 1.53, 0.0], ["O", -1.53, -1.53, 0.0], ["O", 0.96, -0.96, 1.73], ["O", -0.96, 0.96, 1.73], ["O", 0.96, -0.96, -1.73], ["O", -0.96, 0.96, -1.73], ["Sn", 0.0, 0.0, 3.23], ["Sn", 0.0, 0.0, -3.23]]}, "notes": {"on all the methods": ["These values are for this defect alone, spread at random, with no clusters or precipitates. The higher concentrations may be far more than the crystal can dissolve.", "A charged defect comes with free carriers or with other defects that balance its charge, and their own scattering is left out, as is any heat that carriers conduct. For a shallow dopant, the free carriers can scatter more than the dopant does.", "The charge's pull on the ions is included only within the supercell. In 16 tests in r²SCAN, carrying it on to 11 Å by Coulomb's law typically raised the added resistivity by about 10% (from −4 to +21%), so it's probably a little low here, unless other charges screen that pull. The rates at the lowest frequencies typically rose by half, and at most nearly threefold, while some others fell. In 56 more tests it moved the lowest resonance by over 10% in about a tenth, and at most by a factor of two.", "The 4f electrons of Er are held in the core, as many as Er³⁺ has.", "Spin–orbit coupling is left out.", "In r²SCAN, the added resistivity at 1e20 per cm³ changes by 2% without the finest mesh of wavevectors, by relaxation times, and by 0.87% if the second neighbours' own force constants come from the strain alone.", "The pure crystal's own force constants and scattering rates were calculated once beforehand, in 563 core-hours, which the runs below leave out.", "VASP prints its BRMIX warning once in a charged cell's first, rough run, since that starts from neutral atoms' density. That one is harmless."]}, "run_times": ["r²SCAN relaxation in VASP (72 atoms): 606 s on 16 vCPUs (AMD EPYC).", "r²SCAN force constants in VASP (72 atoms): 1,832 s on 16 vCPUs (AMD EPYC).", "the change in the force constants, and the supercell's stability, 4 runs: 2 s each on 4 vCPUs (AMD EPYC, Intel Xeon).", "r²SCAN relaxation in VASP (192 atoms): 1,739 s on 32 vCPUs (AMD EPYC).", "r²SCAN force constants in VASP, 3 runs (192 atoms): 3,188 to 6,546 s each on 32 vCPUs (AMD EPYC).", "the T-matrix, and the Boltzmann equation in phono3py, 3 runs: 197 to 284 s each on 16 vCPUs (AMD EPYC, Intel Xeon).", "the scattering's phase shifts, for any resonances, 3 runs: 81 to 88 s each on 16 vCPUs (AMD EPYC).", "HSE06 relaxation in VASP (72 atoms): 4,251 s on 32 vCPUs (AMD EPYC).", "HSE06 force constants in VASP, 3 runs (72 atoms): 7,111 to 11,896 s each on 32 vCPUs (AMD EPYC).", "PBEsol relaxation in VASP (72 atoms): 190 s on 16 vCPUs (AMD EPYC).", "PBEsol force constants in VASP (72 atoms): 749 s on 16 vCPUs (AMD EPYC)."]}